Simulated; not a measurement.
{"material": "I-4 Ti₃Ge(101) on R-3 Pd₂₀Te₇(10-11)", "family": "joints between two conductors", "design": {"substrate": "Pd20Te7", "film": "Ti3Ge", "fit": 1}, "method": "One abrupt interface between two stoichiometric slabs in vacuum, at 0 K, with the film strained to the substrate. Indices are on the axes of each space group's standard setting. Each crystal was relaxed beforehand in r²SCAN+rVV10 in VASP. The learned potential PET-MAD ranked its faces and endings, and with D3 chose the arrangement, and but for magnetic metals and some other magnets set the film's thinning and inner displacements and each slab's far face, which DFT holds as they are. r²SCAN+rVV10 in our DFT code (PAW, 480 eV, dipole correction) relaxed up to 6 Å on each side of the interface, and the same atoms of each slab alone, for up to three pairs of endings. The values are those of the pair with the highest work of separation less the cost of its two cuts, which is the potential's less what the bare slabs gain in DFT.", "check_against_measurements": {"summary": "The works were compared with published values for 30 pairs. The 6 pairs of solid elements, whose values rest on estimated surface energies, were 0.27 J/m² off (root mean square), but the 24 of a metal on a carbide, nitride or boride, mostly measured as liquid drops and then raised by 28% (the median by which the solid metals' calculated surface energies exceed their liquids' measured surface tensions), were 1.3 J/m² too high on average, and their differences hardly beat predicting none (1.15 against 1.26 J/m²). The work functions of 41 faces, nearly all of elements, were 0.31 eV off, and 0.11 eV too low on average. Works between other compounds, and the distance, are unchecked. About a fifth of the library was added after this comparison: most of its magnets, ordered alloys and semimetals, every crystal of over 24 atoms, and those with Pr, Nd or a noble gas.", "properties": {"work of separation": {"bar": "missed, with an error in a change of 1.18 J/m², against a bar of 0.45 and 1.44 for predicting no change", "least_change_taken_as_resolved": "1.45 J/m²"}, "contact potential": {"bar": "missed, with an error in a change of 0.41 eV, against a bar of 0.30 and 0.82 for predicting no change", "least_change_taken_as_resolved": "0.45 eV"}}}, "warnings": ["Only those faces of Pd₂₀Te₇ that have small cells were tried, so it may have one of lower energy.", "Nothing tests how far the two crystals would react in time, or whether this interface could be grown. Other faces, endings or oxygen contents can give very different values."], "caution": "Some of these results are doubtful; see the notes after them.", "substrate": {"formula": "Pd20Te7", "space_group": "R-3", "lattice_lengths_A": [11.879, 11.879, 11.262], "face": "(10-11)", "cells_in_the_ending": 1, "outer_planes_before_relaxing": "Pd₂, Pd₂Te at 0.6 Å, Pd at 0.8 Å, Pd at 1.2 Å", "on_the_relaxed_bare_face": "each element's outermost atom lies at a depth of 0.0 Å for Te and 0.6 Å for Pd", "bare_work_function_eV": 4.88}, "film": {"formula": "Ti3Ge", "space_group": "I-4", "lattice_lengths_A": [10.184, 10.184, 5.129], "face": "(101)", "cells_in_the_ending": 1, "outer_planes_before_relaxing": "Ti₂, TiGe at 0.8 Å, Ti₂Ge at 1.3 Å, Ti at 1.8 Å", "on_the_relaxed_bare_face": "each element's outermost atom lies at a depth of 0.0 Å for Ti and 0.3 Å for Ge", "note": "The lattice lengths are the unstrained crystal's, and the bare levels the strained film's.", "bare_work_function_eV": 3.77}, "fit": "1 cell of Ti₃Ge(101) on 1 of Pd₂₀Te₇(10-11), with [11-1] along [1-10-1], in 60.4 Å² and 102 atoms; the film is strained by +4.2% and −0.1% in the plane and −1.2% along its normal", "values": {"work_of_separation_J_per_m2": 3.92, "shortest_distance_across_A": 2.49, "contact_potential_eV": -1.11}, "standard_errors": {"work_of_separation_J_per_m2": 0.02, "contact_potential_eV": 0.13, "shortest_distance_across_A": 0.01}, "definitions": {"work_of_separation_J_per_m2": "The energy to part the interface into two relaxed slabs, with the film still strained.", "shortest_distance_across_A": "The shortest distance between an atom of the substrate and one of the film.", "contact_potential_eV": "The film's work function less the substrate's, on the bare faces that join.", "standard_errors": "Rough allowances for tied endings, a field in a slab, charge in r²SCAN's bands or a semimetal's gap on the k-mesh. They aren't statistical, and leave out the method's own error."}, "search": ["the learned potential PET-MAD, with D3's dispersion, relaxed 108 placings of 9 pairs of endings, and has a work of separation of 4.12 J/m² for this one", "Pd₂₀Te₇ ends, before relaxing and in one cell of its face, in Pd₂, Pd₂Te at 0.6 Å, Pd at 0.8 Å, Pd at 1.2 Å", "Ti₃Ge ends, before relaxing and in one cell of its face, in Ti₂, TiGe at 0.8 Å, Ti₂Ge at 1.3 Å, Ti at 1.8 Å"], "other_endings": ["in the same DFT with Ti₃Ge ending in Ge, Ti₂ at 0.7 Å, Ti₃ at 1.2 Å, TiGe at 1.8 Å, which ranks 0.03 J/m² behind: contact potential −0.84 eV and work of separation 3.95 J/m², with a bare work function of 4.03 eV for Ti₃Ge and Ge–Pd nearest across (its joined cell's furthest atom, of Pd, moved 2.09 Å; less sure, for a rearranged joined cell and a rearranged bare slab)", "in the same DFT with Pd₂₀Te₇ ending in Pd₄Te, PdTe at 1.1 Å, Pd₂ at 1.8 Å, Pd₂Te at 2.4 Å and Ti₃Ge ending in Ge, Ti₂ at 0.7 Å, Ti₃ at 1.2 Å, TiGe at 1.8 Å, which ranks 0.26 J/m² behind: contact potential −0.88 eV and work of separation 3.70 J/m², with a bare work function of 4.92 eV for Pd₂₀Te₇, a bare work function of 4.03 eV for Ti₃Ge and Ge–Pd nearest across (its joined cell's furthest atom, of Pd, moved 1.22 Å; less sure, for a rearranged joined cell and a rearranged bare slab)", "another pair of endings ties with the first, in this ranking or in the potential's alone, so its values could have come first"], "bonding": "shortest distance across 2.49 Å (Ti–Pd, the film's atom first); contacts within 1.17 times their covalent radii and 0.7 Å of both atoms' shortest: Ti–Pd 33.1 per nm² at 2.49–3.23 Å, Ge–Pd 6.6 per nm² at 2.51–2.54 Å, Ti–Te 8.3 per nm² at 2.71–3.14 Å", "structure": {"cell_A": [[7.819, 0.0, 0.0], [-1.206, 7.725, 0.0], [0.0, 0.0, 43.2]], "symbols": "Pd Te Pd Pd Te Pd Pd Te Pd Pd Pd Te Pd Pd Pd Pd Te Pd Pd Te Pd Pd Pd Pd Te Pd Pd Pd Te Pd Pd Te Pd Pd Te Pd Pd Pd Te Pd Pd Pd Pd Te Pd Pd Te Pd Pd Pd Pd Te Pd Pd Ge Ti Ti Ti Ti Ti Ti Ge Ti Ti Ti Ge Ge Ti Ti Ti Ge Ti Ti Ti Ti Ti Ti Ge Ti Ti Ti Ge Ge Ti Ti Ti Ge Ti Ti Ti Ti Ti Ti Ge Ti Ti Ti Ge Ge Ti Ti Ti", "substrate_atoms": 54, "positions_from_the_learned_potential_A": [[4.43, 2.35, 8.07], [6.76, 1.29, 7.55], [6.74, 3.83, 8.58], [6.42, 6.66, 8.59], [4.18, 4.97, 8.33], [1.92, 3.34, 8.64], [1.33, 6.0, 8.63], [2.57, 0.8, 9.11], [3.84, 7.53, 9.26], [5.29, 2.27, 10.64], [0.06, 1.54, 9.95], [0.44, 4.34, 10.61], [0.13, 6.96, 11.04], [5.68, 5.23, 10.89], [2.94, 5.2, 10.84], [2.35, 2.37, 11.33], [6.53, 0.04, 11.8], [3.86, 0.13, 11.86], [7.04, 3.24, 12.62], [4.27, 3.57, 12.61], [0.85, 0.99, 13.13], [6.72, 5.94, 13.52], [3.89, 5.96, 13.6], [1.72, 4.14, 13.61], [1.38, 6.84, 13.9], [3.32, 1.81, 14.32], [6.04, 0.82, 14.35], [5.53, 3.66, 14.93], [0.17, 2.64, 15.12], [0.23, 5.19, 15.93], [1.09, 0.27, 15.93], [5.41, 6.32, 16.02], [3.12, 4.64, 16.1], [2.77, 7.44, 16.11], [4.06, 2.23, 16.91], [6.51, 1.22, 17.1], [6.17, 3.98, 17.78], [1.19, 2.93, 17.5], [1.54, 5.66, 18.3], [2.63, 0.66, 18.62], [-0.93, 6.74, 18.28], [3.93, 6.76, 18.51], [3.6, 3.87, 18.87], [0.13, 1.43, 19.43], [5.17, 1.64, 19.5], [0.11, 6.12, 20.99], [5.49, 5.26, 20.07], [1.32, 3.75, 20.23], [1.89, 1.24, 21.48], [7.25, 0.11, 22.44], [2.88, 5.93, 21.34], [4.56, 0.76, 21.89], [3.92, 3.35, 21.65], [6.73, 3.11, 21.31], [-0.62, 5.97, 35.65], [1.55, 4.58, 35.09], [4.72, 5.61, 34.82], [6.63, 3.46, 34.76], [7.5, 0.48, 34.58], [1.27, 7.44, 34.51], [3.8, 2.72, 34.02], [4.98, 0.24, 33.98], [1.12, 2.79, 33.2], [-0.2, 5.43, 33.02], [2.72, 5.52, 32.9], [5.17, 4.38, 32.66], [0.91, 0.3, 32.42], [6.3, 1.98, 32.38], [5.19, 6.88, 31.88], [3.54, 0.54, 31.69], [1.3, 4.37, 31.05], [3.65, 3.18, 30.83], [6.55, 4.17, 30.46], [0.78, 1.82, 30.35], [0.24, 6.67, 30.22], [3.15, 6.1, 29.99], [5.69, 1.19, 29.8], [5.62, 6.4, 29.23], [3.07, 1.22, 28.83], [1.67, 3.92, 28.54], [4.58, 3.96, 28.34], [7.05, 2.81, 28.26], [1.49, 6.53, 27.96], [0.38, 0.48, 27.85], [-0.76, 5.29, 27.33], [4.12, 6.68, 27.13], [3.09, 2.77, 26.58], [5.5, 1.65, 26.32], [0.47, 2.71, 25.97], [2.56, 0.24, 25.85], [2.03, 5.12, 25.77], [4.99, 4.51, 25.49], [6.31, 7.36, 25.28], [-0.37, 4.91, 24.71], [3.75, 7.32, 24.38], [3.46, 2.23, 24.06], [6.32, 2.37, 23.78], [1.04, 1.39, 23.87], [3.28, 4.87, 23.56], [1.01, 6.82, 23.28], [1.01, 3.85, 22.72], [5.85, 5.29, 22.75]], "relaxed_positions_A": [[4.43, 2.35, 8.07], [6.76, 1.29, 7.55], [6.74, 3.83, 8.58], [6.42, 6.66, 8.59], [4.18, 4.97, 8.33], [1.92, 3.34, 8.64], [1.33, 6.0, 8.63], [2.57, 0.8, 9.11], [3.84, 7.53, 9.26], [5.29, 2.27, 10.64], [0.06, 1.54, 9.95], [0.44, 4.34, 10.61], [0.13, 6.96, 11.04], [5.68, 5.23, 10.89], [2.94, 5.2, 10.84], [2.35, 2.37, 11.33], [6.53, 0.04, 11.8], [3.86, 0.13, 11.86], [7.04, 3.24, 12.62], [4.27, 3.57, 12.61], [0.85, 0.99, 13.13], [6.72, 5.94, 13.52], [3.89, 5.96, 13.6], [1.72, 4.14, 13.61], [1.38, 6.84, 13.9], [3.32, 1.81, 14.32], [6.04, 0.82, 14.35], [5.53, 3.66, 14.93], [0.17, 2.64, 15.12], [0.23, 5.19, 15.93], [1.09, 0.27, 15.93], [5.41, 6.32, 16.02], [3.12, 4.64, 16.1], [2.77, 7.44, 16.11], [4.05, 2.23, 16.9], [6.51, 1.28, 17.11], [6.14, 4.04, 17.74], [1.18, 2.96, 17.52], [1.52, 5.68, 18.3], [2.59, 0.7, 18.6], [-0.95, 6.78, 18.3], [3.91, 6.76, 18.54], [3.62, 3.92, 18.87], [0.11, 1.45, 19.43], [5.14, 1.63, 19.51], [0.14, 6.1, 20.97], [5.53, 5.27, 20.07], [1.36, 3.69, 20.24], [1.88, 1.24, 21.51], [7.27, 0.13, 22.42], [2.88, 5.9, 21.25], [4.57, 0.71, 21.9], [3.96, 3.33, 21.67], [6.74, 3.06, 21.36], [-0.6, 6.01, 35.7], [1.58, 4.62, 35.14], [4.75, 5.65, 34.87], [6.65, 3.5, 34.81], [7.53, 0.52, 34.64], [1.3, 7.47, 34.56], [3.83, 2.76, 34.07], [5.01, 0.28, 34.03], [1.15, 2.83, 33.25], [-0.17, 5.47, 33.07], [2.75, 5.55, 32.95], [5.2, 4.42, 32.71], [0.94, 0.34, 32.47], [6.33, 2.02, 32.44], [5.22, 6.91, 31.93], [3.56, 0.58, 31.74], [1.33, 4.41, 31.1], [3.68, 3.22, 30.88], [6.58, 4.21, 30.51], [0.81, 1.85, 30.4], [0.26, 6.71, 30.27], [3.17, 6.14, 30.04], [5.72, 1.23, 29.85], [5.65, 6.43, 29.28], [3.1, 1.26, 28.88], [1.69, 3.96, 28.59], [4.61, 3.99, 28.39], [7.08, 2.85, 28.31], [1.5, 6.54, 28.0], [0.42, 0.52, 27.87], [-0.75, 5.31, 27.34], [4.14, 6.68, 27.16], [3.13, 2.82, 26.62], [5.54, 1.68, 26.35], [0.53, 2.7, 26.0], [2.61, 0.27, 25.87], [2.05, 5.17, 25.77], [5.0, 4.59, 25.47], [6.33, 7.35, 25.33], [-0.34, 4.88, 24.71], [3.79, 7.3, 24.45], [3.53, 2.26, 24.09], [6.37, 2.34, 23.83], [1.1, 1.36, 23.91], [3.27, 4.89, 23.52], [1.06, 6.8, 23.26], [1.02, 3.83, 22.71], [5.84, 5.27, 22.76]], "largest_force_eV_per_A": 0.025}, "notes_on_the_results": {"warnings": ["The joined cell has rearranged, moving an atom of Pd in Pd₂₀Te₇ by 1.8 Å, and another search could end elsewhere.", "Alone, the slab of Pd₂₀Te₇ has rearranged, moving an atom of Pd by 1.2 Å. Its bare levels are that slab's, and the work is measured against it."]}, "run_times": ["structure search with the learned potential PET-MAD and D3 (102 atoms): 847 s on 16 vCPUs (AMD EPYC).", "r²SCAN+rVV10 relaxation of a slab in our DFT code, 7 runs (48 to 102 atoms): 53 to 560 s each on 16 vCPUs (Intel Xeon).", "r²SCAN+rVV10 single point of a slab in our DFT code, 7 runs (48 to 102 atoms): 56 to 464 s each on 16 vCPUs (Intel Xeon)."]}